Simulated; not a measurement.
{"formula": "CeEuPt2Ge4", "space_group": "Amm2", "property": "Mössbauer parameters", "of": {"nucleus": "151Eu"}, "method": {"name": "r²SCAN", "program": "dft", "known_error": "These runs use the DFT code's usual PAW data, as the ground state did."}, "notes": ["The parameters are for atoms at rest. Velocities are for the γ ray of 21.54 keV. The coupling is eQVzz, for the ground level's tabulated quadrupole moment Q of +903 mb (Stone, IAEA, INDC(NDS)-0833, 2021).", "The isomer shift is against EuF₃, from the density at the nucleus by a straight line that is fitted to the measured shifts of 26 sites. It spreads the shifts of Eu(II) about half as widely again as they are measured. For Eu(III) it has held only in oxides and a fluoride. Beside Cl and Br, r²SCAN left that ion partly divalent, and its shift 4 mm/s too low. We haven't compared this nucleus's calculated couplings with measured ones.", "Spin–orbit coupling is left out, which can move the gradients at and beside Ce, Eu and Pt. In our tests it moved some heavy elements' by next to nothing, and Bi's in Bi₂Se₃ by over half.", "The gradients are those of the magnetic state, whose order, uneven filling of the orbitals or slight distortion can give a site a gradient or an asymmetry that the structure's symmetry forbids.", "In a metal, Eu that is really trivalent or of intermediate valence can come out too nearly divalent, with a shift that is several mm/s too low.", "The remaining notes are on the crystal's structure and ground state.", "r²SCAN leaves the 4f electron of trivalent Ce at the Fermi level, which can make an insulator a metal. A partly filled 4f shell has several states in r²SCAN, and a calculation can end in one that is up to 0.1 eV per atom above the lowest. r²SCAN puts Eu's filled 4f levels too high, which narrows the gap of a compound of divalent Eu or closes it, and its volume can be 5% too small.", "r²SCAN can give a metal moments that are too large, or that the real one lacks, and can choose the wrong order."], "caution": "The crystal's structure or ground state is in some doubt; see the notes after the results.", "values": {"sites": {"Eu": {"isomer_shift_mm_per_s": -9.8, "quadrupole_coupling_mm_per_s": 5.94, "Vzz_1e21_V_per_m2": 4.73, "asymmetry": 0.39, "Vzz_axis": "along c"}}}, "structure": {"cell": {"a": 4.398, "b": 4.39, "c": 17.228}, "sites": [["Ce", "2a", 0, 0, 0], ["Eu", "2b", 0.5, 0, 0.2171], ["Pt", "2a", 0, 0, 0.7896], ["Pt", "2b", 0.5, 0, 0.4316], ["Ge", "2a", 0, 0, 0.3602], ["Ge", "2a", 0, 0, 0.6468], ["Ge", "2b", 0.5, 0, 0.5736], ["Ge", "2b", 0.5, 0, 0.859]], "relaxed_in": "r²SCAN", "starting_structure": "a calculated one from the Open Quantum Materials Database"}, "ground_state": {"method": "r²SCAN", "program": "dft", "energy_above_hull_meV_per_atom": null, "magnetic_order": "antiferromagnetic", "kind_of_order_is_decided_in_this_method": false}, "notes_on_the_results": {"notes": ["No hyperfine field is given, since in our tests at Eu and Gd its contact part was 3 to 8 times the whole measured field.", "The remaining notes are on the crystal's structure and ground state.", "The magnetic order is undecided, since the lowest states are too close to rank with confidence.", "A further run with spin–orbit coupling ended with markedly other moments than the ground state's, which may or may not be the coupling's doing.", "We don't give the energy above the hull, which is in doubt."]}, "run_times": {"this_property": ["r²SCAN single point with electric field gradients, with its SCF unconverged, 3 runs (16 atoms, 560 k-points, spin-polarised): 20 to 27 min each on 16 vCPUs (Intel Xeon), summing to 71 min.", "r²SCAN search for the lowest filling of the orbitals with electric field gradients (16 atoms, 560 k-points, spin-polarised): 21 min on 16 vCPUs (Intel Xeon).", "r²SCAN single point with electric field gradients on a coarser k-mesh as a check (16 atoms, 294 k-points, spin-polarised): 3.1 min on 16 vCPUs (Intel Xeon).", "Together these used 25 vCPU-hours."]}}